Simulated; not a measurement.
{"formula": "BaPd4Ga6", "space_group": "P-6m2", "property": "electric field gradients and quadrupole couplings", "method": {"name": "r²SCAN", "program": "our DFT code", "known_error": "In our tests on 74 crystals, 83 quadrupole couplings of various elements lay typically 10% from the measured ones, and within 25% four times in five, though small ones can be far off."}, "notes": ["The gradients are for atoms at rest. Vzz is the tensor's principal value of largest size. A coupling is the size of eQVzz/h, for the isotope's tabulated quadrupole moment Q (Stone, IAEA, INDC(NDS)-0833, 2021). A site's number counts its element's sites in the structure's order."], "caution": "Some of these results are doubtful; see the notes after them.", "values": {"sites": {"Ba": {"Vzz_1e21_V_per_m2": -5.01, "asymmetry": 0.0, "isotope": "137Ba", "quadrupole_coupling_size_MHz": 28.6, "highest_NQR_line_MHz": 14.3}, "Pd1": {"Vzz_1e21_V_per_m2": -5.27, "asymmetry": 0.0, "isotope": "105Pd", "quadrupole_coupling_size_MHz": 84.2, "highest_NQR_line_MHz": 25.3}, "Pd2": {"Vzz_1e21_V_per_m2": 2.72, "asymmetry": 0.27, "isotope": "105Pd", "quadrupole_coupling_size_MHz": 43.5, "highest_NQR_line_MHz": 12.9}, "Ga1": {"Vzz_1e21_V_per_m2": -2.89, "asymmetry": 0.28, "Vzz_axis": "along c", "isotope": "69Ga", "quadrupole_coupling_size_MHz": 11.9, "highest_NQR_line_MHz": 6.04}, "Ga2": {"Vzz_1e21_V_per_m2": -2.64, "asymmetry": 0.13, "Vzz_axis": "at right angles to c", "isotope": "69Ga", "quadrupole_coupling_size_MHz": 10.9, "highest_NQR_line_MHz": 5.48}}}, "structure": {"cell": {"a": 7.39, "c": 4.159}, "sites": [["Ba", "1a", 0, 0, 0], ["Pd", "1c", "1/3", "2/3", 0], ["Pd", "3k", 0.793, 0.207, 0.5], ["Ga", "3j", 0.5354, 0.4646, 0], ["Ga", "3k", 0.2037, 0.7963, 0.5]], "relaxed_in": "r²SCAN", "starting_structure": "a calculated one from the Alexandria database"}, "ground_state": {"method": "r²SCAN", "program": "our DFT code", "energy_above_hull_meV_per_atom": 56, "magnetic_order": "none"}, "notes_on_the_results": {"notes": ["By Löwdin's projections, Ga1's p orbital along the axis of Vzz holds 0.72 electrons, and the two across it 0.66 each on average; Ga2's p orbital along the axis of Vzz holds 0.70 electrons, and the two across it 0.65 each on average. These counts move charge from anions to cations, so they compare only between sites with like neighbours, and to about 0.03 electron. In our tests an imbalance of under 0.2 electron followed the gradient poorly.", "The gradient at Pd1 and Pd2 is what is left of large parts that cancel. In our repeats of gradients over 0.3 × 10²¹ V/m² that passed our other checks, our DFT code's and VASP's sizes differed by over a quarter at 3 of 36 sites of Pd and 12 of 55 of Pt.", "At Ba, Pd1 and Pd2, a coarser mesh of k-points may change the gradient by up to a quarter, or by 0.04 × 10²¹ V/m² where it is small."]}, "run_times": {"this_property": ["Our DFT code, r²SCAN single point with electric field gradients (11 atoms, 1,215 k-points): 17 s on 16 vCPUs (AMD EPYC).", "Our DFT code, r²SCAN single point with electric field gradients (11 atoms, 588 k-points): 33 s on 4 vCPUs (AMD EPYC).", "Our DFT code, r²SCAN single point (11 atoms, 588 k-points): 50 s on 4 vCPUs (AMD EPYC).", "Together these used 10 vCPU-minutes."]}}